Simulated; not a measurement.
{"material": "amorphous SiO₂/largely crystalline HfO₂ with an oxide layer of 50% Sn and 50% Te", "family": "dipole layers between amorphous silica and largely crystalline hafnia", "design": {"dopant": "Sn", "codopant": "Te", "share": 50}, "added_cations_1e14_per_cm2": {"Sn": 3.63, "Te": 3.63}, "method": "Learned potentials made this structure. NEP89 quenched the two films, and PET-MAD relaxed them, and then, with every mass set to 25 u, melted the middle of the stack at 5000 K, held it at 3200 K for 4.5 ps, cooled it to 1400 K in 9 ps and then to 100 K, and relaxed it. r²SCAN at 500 eV (PAW, Γ point, dipole correction) then relaxed it for up to 12 steps, towards 0.12 eV/Å. Atoms tagged 0 stayed where the potentials put them, and those tagged 2 moved as one body. The undoped stacks' and crystalline oxides' values were calculated beforehand in the DFT code, with the same PAW files. A threshold shift is the vacuum step of a blank, which is the same stack with a layer of HfO₂, less this stack's.", "check_against_measurements": "This method missed its check: for six elements, differences between mean shifts were 0.32 V off, where 0.25 was allowed and predicting no change gives 0.44. That supports a large change's direction, and not its size. The other quantities are unchecked. No measured shift was compared for Sn. No measured shift was compared for Te.", "limits": "There is no silicon channel, gate metal or fixed charge, and the layer was put at the interface by hand. The potentials have no explicit long-range electrostatics. PET-MAD's energies favour large dipoles more than r²SCAN's do, so it probably exaggerates differences between layers. The slab's free faces can set its gap. The melt's height is fixed by an assumed volume for each oxide, which the added thickness mostly repeats.", "note": "This is one small glass. Its step scatters from glass to glass by 0.6 to 1.2 V, depending on the layer, so only the mean of many is a prediction. A state's shares are as the DFT code divides it among the atoms, and another division would give other shares.", "zero_of_the_shifts": "The blank only adds HfO₂ to HfO₂, which should shift nothing, yet its vacuum step lies 0.26 ± 0.05 V from that of the stack with no layer, for an unknown cause. So the zero of these shifts is unsure by about that much, and those from the blank were mostly more negative than the measured ones.", "threshold_shift_of_all_cells_V": {"mean": -0.39, "standard_error": 0.078, "cells": 126, "mean_from_the_stack_with_no_layer": -0.134}, "r2SCAN": {"vacuum_step_hafnia_less_silica_eV": -0.636, "slab_gap_eV": 2.64, "highest_filled_state_shares": {"Si": 0.0, "O": 0.96, "Hf": 0.04, "Sn": 0.0, "Te": 0.0}, "lowest_empty_state_shares": {"Si": 0.02, "O": 0.48, "Hf": 0.03, "Sn": 0.13, "Te": 0.33}, "threshold_shift_V": -0.783, "largest_force_left_eV_per_angstrom": 0.106, "dopants": {"Sn": {"effective_coordination_number": 5.22, "oxygen_bond_angstrom": 2.051, "share_of_its_oxygens_on_Si": 0.22, "share_of_its_oxygens_on_Hf": 0.56}, "Te": {"effective_coordination_number": 3.28, "oxygen_bond_angstrom": 1.921, "share_of_its_oxygens_on_Si": 0.21, "share_of_its_oxygens_on_Hf": 0.64}}, "Si_O_Si_bridges": 42, "oxygens_on_one_Si": 12, "O_O_bonds": 0}, "structure_from_the_learned_potentials": {"cell_angstrom": [10.5, 10.5, 30.0], "elements": "Si O O Si Si Si Si O O Si Si O Si O O O O O O Si O O Si O O O O Si O Si O Si O O O O O O Si O O O Si O Si O Si Si O Si O Si Si O O Si O O O O O O O Si O Si O O O O O O O O O Hf Hf Hf O O O Hf O Hf O Hf O Hf Hf Hf O O O Hf O O Hf Hf O O Hf Hf O O O Hf O O Hf O O Hf O O O O O Hf Hf O O Hf O O Hf O O Hf Hf O O O O O O O O O O O Hf O O O O O O O O O O Sn Sn O O Te Sn Sn O Te Te O O O Te O O O", "tags": "000110000011010101110110011001011111011101001111100011011110010010101010121212222212222122112112112121211122111211212122112212222111211211211122111111111111111111111111", "positions_angstrom": [[0.76, 0.581, 6.068], [4.452, 4.374, 8.234], [8.65, 3.185, 6.957], [6.005, 1.658, 13.253], [8.891, 4.555, 10.655], [4.683, 7.5, 6.768], [5.706, 1.906, 6.161], [0.191, 9.733, 6.775], [2.17, 0.05, 5.416], [8.631, 1.666, 6.368], [6.006, 7.125, 10.787], [4.424, 7.04, 10.445], [9.533, 9.768, 7.918], [8.396, 8.526, 13.212], [4.379, 6.017, 6.155], [3.137, 4.916, 13.616], [1.183, 1.844, 6.994], [2.211, 7.368, 12.177], [1.985, 6.465, 15.446], [8.517, 10.159, 13.225], [5.341, 3.475, 5.896], [5.334, 10.108, 9.726], [5.993, 4.247, 11.375], [3.704, 10.429, 7.671], [3.813, 7.754, 8.124], [6.073, 8.566, 11.589], [9.088, 6.018, 11.416], [9.352, 4.511, 7.561], [2.787, 3.875, 6.258], [1.764, 5.184, 14.43], [4.206, 8.718, 5.777], [0.444, 0.94, 14.541], [10.122, 9.877, 9.411], [9.589, 0.093, 14.37], [0.486, 1.458, 10.736], [5.361, 0.729, 12.094], [7.197, 1.58, 5.618], [8.816, 6.036, 14.769], [3.626, 3.433, 9.325], [7.3, 4.147, 10.397], [8.646, 0.603, 7.611], [4.372, 4.114, 10.764], [1.56, 3.396, 7.205], [2.054, 3.38, 8.75], [3.146, 7.204, 9.441], [5.123, 2.008, 14.542], [10.329, 0.002, 10.865], [2.198, 8.764, 11.386], [2.198, 8.472, 9.808], [7.62, 7.162, 7.916], [9.89, 1.242, 5.375], [4.726, 0.668, 8.701], [5.085, 9.856, 11.325], [0.836, 9.56, 11.748], [8.622, 8.436, 7.913], [0.44, 2.658, 11.828], [6.992, 6.999, 9.471], [3.975, 1.857, 9.568], [3.544, 9.583, 11.748], [9.582, 4.357, 9.157], [0.354, 4.46, 6.926], [2.419, 8.655, 16.669], [4.675, 0.869, 5.441], [4.265, 4.461, 6.61], [9.527, 3.442, 11.667], [3.661, 10.243, 6.046], [2.354, 5.851, 9.733], [8.454, 5.859, 7.332], [8.96, 0.11, 11.723], [5.608, 1.663, 7.778], [6.248, 3.128, 12.523], [6.298, 7.531, 7.029], [4.82, 3.489, 18.791], [6.593, 1.524, 24.623], [4.898, 8.3, 20.974], [5.155, 1.523, 23.097], [3.225, 6.44, 17.118], [10.411, 5.018, 23.093], [6.267, 10.272, 22.81], [9.038, 5.017, 24.561], [3.742, 6.778, 22.617], [10.405, 1.522, 23.094], [0.293, 8.169, 14.365], [5.153, 8.524, 23.102], [3.74, 10.276, 22.614], [7.74, 10.271, 24.195], [9.0, 3.263, 22.609], [6.168, 5.047, 18.398], [7.743, 6.771, 24.195], [7.744, 3.268, 24.193], [7.429, 3.66, 19.106], [0.753, 5.59, 13.174], [3.782, 8.528, 24.575], [3.428, 6.61, 20.554], [6.074, 4.258, 16.495], [8.993, 6.773, 22.61], [3.428, 10.335, 20.506], [1.445, 3.159, 17.024], [1.341, 8.523, 24.622], [10.184, 4.693, 17.364], [2.49, 6.773, 24.199], [9.161, 5.724, 19.084], [6.276, 3.271, 22.801], [10.426, 2.302, 18.42], [5.499, 1.356, 17.402], [3.656, 3.432, 20.477], [1.027, 3.27, 22.802], [6.599, 5.019, 24.622], [0.714, 3.043, 20.342], [7.909, 5.718, 17.281], [4.902, 5.082, 20.942], [2.492, 3.271, 24.196], [4.737, 9.839, 18.95], [10.063, 7.311, 18.659], [1.02, 6.773, 22.809], [2.339, 4.897, 20.887], [1.018, 10.274, 22.808], [6.172, 8.222, 19.425], [2.488, 10.274, 24.199], [9.034, 8.523, 24.565], [0.29, 1.625, 16.042], [1.037, 8.565, 19.157], [3.783, 1.523, 24.571], [3.749, 3.269, 22.613], [2.517, 5.37, 11.739], [6.268, 6.774, 22.811], [1.347, 5.02, 24.622], [10.404, 8.524, 23.095], [5.16, 5.02, 23.098], [10.181, 1.455, 20.986], [3.221, 4.446, 16.718], [1.747, 10.479, 14.658], [8.99, 10.274, 22.608], [2.08, 3.432, 18.905], [2.236, 10.307, 18.754], [6.594, 8.522, 24.625], [2.999, 1.78, 16.627], [7.448, 9.222, 20.408], [1.341, 1.526, 24.623], [2.182, 6.858, 18.775], [9.078, 10.245, 20.556], [7.278, 6.456, 19.52], [3.787, 5.022, 24.567], [9.034, 1.518, 24.568], [4.728, 9.785, 15.684], [2.466, 1.717, 20.775], [6.103, 5.835, 11.814], [5.09, 1.553, 20.757], [0.55, 2.0, 13.326], [8.01, 0.99, 19.132], [6.701, 8.612, 17.434], [3.692, 10.456, 17.305], [9.666, 6.924, 13.162], [1.664, 3.634, 11.503], [4.689, 6.562, 18.711], [8.779, 4.625, 16.004], [4.693, 2.896, 16.273], [6.259, 2.003, 19.166], [7.269, 0.655, 13.657], [9.283, 1.038, 17.588], [2.104, 8.538, 14.696], [1.04, 4.01, 15.231], [4.821, 7.027, 16.006], [2.434, 8.543, 20.665], [6.039, 8.423, 15.71], [10.003, 10.064, 18.514], [10.126, 4.71, 20.535], [10.391, 8.813, 20.846]]}, "structure_after_r2SCAN": {"cell_angstrom": [10.5, 10.5, 30.0], "elements": "Si O O Si Si Si Si O O Si Si O Si O O O O O O Si O O Si O O O O Si O Si O Si O O O O O O Si O O O Si O Si O Si Si O Si O Si Si O O Si O O O O O O O Si O Si O O O O O O O O O Hf Hf Hf O O O Hf O Hf O Hf O Hf Hf Hf O O O Hf O O Hf Hf O O Hf Hf O O O Hf O O Hf O O Hf O O O O O Hf Hf O O Hf O O Hf O O Hf Hf O O O O O O O O O O O Hf O O O O O O O O O O Sn Sn O O Te Sn Sn O Te Te O O O Te O O O", "tags": "000110000011010101110110011001011111011101001111100011011110010010101010121212222212222122112112112121211122111211212122112212222111211211211122111111111111111111111111", "positions_angstrom": [[0.76, 0.581, 6.068], [4.452, 4.374, 8.234], [8.65, 3.185, 6.957], [6.095, 1.576, 13.205], [8.913, 4.52, 10.661], [4.683, 7.5, 6.768], [5.706, 1.906, 6.161], [0.191, 9.733, 6.775], [2.17, 0.05, 5.416], [8.631, 1.666, 6.368], [5.985, 7.067, 10.774], [4.378, 6.981, 10.466], [9.533, 9.768, 7.918], [8.513, 8.45, 13.121], [4.379, 6.017, 6.155], [3.285, 4.972, 13.457], [1.183, 1.844, 6.994], [2.015, 7.37, 12.087], [2.122, 6.252, 15.443], [8.604, 10.084, 13.117], [5.341, 3.475, 5.896], [5.336, 10.095, 9.713], [6.009, 4.198, 11.347], [3.704, 10.429, 7.671], [3.813, 7.754, 8.124], [6.072, 8.507, 11.566], [9.142, 5.961, 11.434], [9.352, 4.511, 7.561], [2.787, 3.875, 6.258], [1.933, 5.036, 14.354], [4.206, 8.718, 5.777], [0.644, 0.757, 14.324], [10.166, 9.828, 9.375], [9.73, -0.003, 14.208], [0.46, 1.499, 10.563], [5.37, 0.646, 12.104], [7.197, 1.58, 5.618], [8.762, 5.861, 14.707], [3.628, 3.421, 9.319], [7.327, 4.122, 10.382], [8.646, 0.603, 7.611], [4.406, 4.086, 10.724], [1.56, 3.396, 7.205], [2.054, 3.38, 8.75], [3.127, 7.204, 9.421], [5.284, 1.945, 14.519], [10.347, 0.037, 10.783], [2.16, 8.782, 11.332], [2.188, 8.484, 9.759], [7.62, 7.162, 7.916], [9.89, 1.242, 5.375], [4.726, 0.668, 8.701], [5.09, 9.799, 11.306], [0.876, 9.676, 11.699], [8.622, 8.436, 7.913], [0.497, 2.631, 11.723], [6.966, 6.966, 9.455], [3.959, 1.84, 9.56], [3.56, 9.486, 11.722], [9.582, 4.357, 9.157], [0.354, 4.46, 6.926], [2.541, 8.553, 16.552], [4.675, 0.869, 5.441], [4.265, 4.461, 6.61], [9.568, 3.4, 11.657], [3.661, 10.243, 6.046], [2.324, 5.85, 9.662], [8.454, 5.859, 7.332], [8.966, 0.093, 11.614], [5.608, 1.663, 7.778], [6.286, 3.041, 12.446], [6.298, 7.531, 7.029], [5.064, 3.093, 18.562], [6.959, 1.182, 24.375], [5.254, 7.958, 20.732], [5.52, 1.181, 22.85], [3.577, 6.136, 16.919], [10.776, 4.676, 22.845], [6.633, 9.93, 22.563], [9.403, 4.675, 24.314], [4.107, 6.436, 22.37], [10.771, 1.18, 22.846], [0.36, 7.99, 14.469], [5.518, 8.182, 22.855], [4.105, 9.934, 22.367], [8.106, 9.929, 23.947], [9.365, 2.921, 22.362], [6.452, 4.752, 18.584], [8.109, 6.429, 23.948], [8.109, 2.926, 23.945], [7.693, 3.296, 19.119], [0.821, 5.466, 13.192], [4.147, 8.186, 24.327], [3.765, 6.381, 20.31], [6.421, 4.014, 16.53], [9.359, 6.431, 22.363], [3.711, 10.07, 20.301], [1.668, 2.884, 16.845], [1.707, 8.181, 24.374], [10.246, 4.37, 17.147], [2.856, 6.431, 23.952], [9.491, 5.503, 18.916], [6.642, 2.929, 22.554], [10.682, 2.007, 18.212], [5.843, 1.032, 17.226], [3.903, 3.136, 20.259], [1.392, 2.928, 22.554], [6.964, 4.677, 24.375], [0.949, 2.711, 20.11], [8.062, 5.535, 17.294], [5.325, 4.742, 20.573], [2.858, 2.929, 23.949], [4.972, 9.512, 18.721], [10.402, 7.032, 18.359], [1.385, 6.431, 22.561], [2.742, 4.669, 20.692], [1.383, 9.932, 22.561], [6.497, 7.972, 19.166], [2.854, 9.932, 23.951], [9.399, 8.181, 24.318], [0.579, 1.36, 15.858], [1.38, 8.284, 18.869], [4.149, 1.181, 24.324], [4.114, 2.927, 22.366], [2.499, 5.388, 11.665], [6.634, 6.432, 22.564], [1.712, 4.678, 24.375], [10.77, 8.182, 22.847], [5.525, 4.678, 22.851], [10.504, 1.092, 20.746], [3.526, 4.19, 16.558], [1.915, 10.252, 14.363], [9.355, 9.932, 22.361], [2.323, 3.184, 18.718], [2.493, 10.103, 18.607], [6.959, 8.18, 24.378], [3.263, 1.532, 16.536], [7.707, 9.038, 20.151], [1.706, 1.184, 24.376], [2.516, 6.574, 18.544], [9.421, 9.908, 20.311], [7.621, 6.227, 19.501], [4.152, 4.68, 24.32], [9.399, 1.176, 24.32], [4.907, 9.565, 15.479], [2.751, 1.443, 20.574], [6.107, 5.785, 11.797], [5.391, 1.173, 20.55], [0.704, 1.867, 13.154], [8.345, 0.695, 18.901], [6.946, 8.371, 17.151], [3.923, 10.205, 17.123], [9.733, 6.802, 13.21], [1.713, 3.621, 11.413], [5.03, 6.332, 18.473], [8.688, 4.405, 15.929], [4.975, 2.681, 16.326], [6.573, 1.636, 19.0], [7.363, 0.566, 13.578], [9.562, 0.735, 17.353], [2.199, 8.323, 14.623], [1.386, 3.738, 15.075], [5.012, 6.856, 15.71], [2.759, 8.251, 20.423], [6.244, 8.234, 15.447], [10.314, 9.764, 18.232], [10.481, 4.436, 20.325], [10.715, 8.466, 20.57]]}, "run_times": ["melt and quench of 2 cells with the learned potential PET-MAD, 64 runs (168 atoms): 2,907 to 5,144 s each on 4 vCPUs (AMD EPYC).", "r²SCAN relaxation, 128 runs (168 atoms): 144 to 926 s each on 16 vCPUs (AMD EPYC, Intel Xeon).", "HSE06 single point, 4 runs (168 atoms): 432 to 620 s each on 16 vCPUs (AMD EPYC)."]}